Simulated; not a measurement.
{"material": "amorphous Ti₇₀Nb₃₀ oxide", "family": "optical oxide films and glasses", "design": {"base": "Ti", "second": "Nb", "second_percent": 30, "third": null, "third_percent": 0, "fourth": null, "fourth_percent": 0}, "nominal_atomic_percent": {"Nb": 9.52, "O": 68.25, "Ti": 22.22}, "method": "One cell of this glass, which learned potentials quenched from the melt and DFT then relaxed. One cell's values scatter about the glass's. Springs kept the hot anions from pairing. So fast a quench leaves more disorder than a real glass has, and the composition may really crystallise or unmix. VASP then calculated the cells in r²SCAN+rVV10 at one k-point, without spin. A learned potential proposes how the ions follow a strain or a field, and directions in which it slides are pinned. That can leave one cell's modulus a fifth too high. The moduli are Voigt's averages, an upper bound. Neighbours are counted within 1.32 times the cation's usual distance to its three nearest anions, and their means are over the cations. The mean bond length averages each kind of bond's median. The formation energy is from the elements' crystals and molecules, with no correction. The electrons' responses are plain r²SCAN's. The spectrum is of independent electrons on a finer mesh, with the empty bands raised by HSE06's shift. Tauc's line is fitted where α is 30,000 to 200,000 per cm, and no gap is given where it ends well below the cells' lowest transitions. The index is at 633 nm, from ε∞ in a finite field, with that spectrum's dispersion.", "check_against_measurements": {"summary": "Against measurements on dense films and bulk glasses of oxides and oxynitrides, this method's mean error, and its root-mean-square error in a change, were: density 1% low and 5% (45 cases); Young's modulus 18% low and 21% (29 cases); index 1% high and 3% (34 cases); dielectric constant κ 3% low and 37% (76 cases); Tauc gap 13% low and 23% (31 cases, and 1 with no value). Over amorphous materials of all sorts, they were 1% high and 2% for 50 bond lengths, and 1% high and 13% for 53 coordination numbers. No formation energy or thermal conductivity was compared.", "properties": {"density": {"bar": "met", "least_change_taken_as_resolved": "12%"}, "Young's modulus": {"bar": "missed, with an error in a change of 21% (23% among films), against a bar of 11% and 64% for predicting no change", "least_change_taken_as_resolved": "26%"}, "refractive index": {"bar": "missed, with an error in a change of 4.1% among films, against a bar of 3.5% and 19% for predicting no change", "least_change_taken_as_resolved": "7%"}, "dielectric constant κ": {"bar": "missed, with an error in a change of 37% (45% among films), against a bar of 15% and 90% for predicting no change", "least_change_taken_as_resolved": "57%"}, "Tauc gap": {"bar": "missed, with an error in a change of 23%, against a bar of 9% and 39% for predicting no change", "least_change_taken_as_resolved": "26%"}, "mean bond length": {"bar": "missed, with an error in a change of 2.7% among films, against a bar of 2% and 22% for predicting no change", "least_change_taken_as_resolved": "4%"}, "mean coordination number": {"bar": "missed, with an error in a change of 13% (15% among films), against a bar of 10% and 69% for predicting no change", "least_change_taken_as_resolved": "17%"}}}, "atoms_in_the_cell": {"Nb": 10, "O": 71, "Ti": 23}, "density_g_per_cm3": 4.094, "youngs_modulus_gpa": 108.249, "mean_coordination": 5.697, "mean_bond_length_angstrom": 1.956, "formation_energy_ev_per_atom": -3.105, "bulk_modulus_gpa": 94.038, "shear_modulus_gpa": 41.375, "failures": [], "structure_from_the_learned_potential": {"cubic_cell_side_angstrom": 10.913, "positions_angstrom": {"Nb": [[10.787, 3.07, 3.335], [0.397, 8.284, 8.694], [5.106, 1.696, 7.885], [2.984, 9.525, 2.473], [8.108, 1.062, 6.148], [7.3, 7.129, 10.03], [8.312, 0.323, 2.399], [2.126, 8.365, 5.732], [3.671, 6.176, 9.268], [4.251, 6.283, 3.692]], "O": [[8.568, 7.726, 5.183], [4.544, 5.273, 2.086], [7.887, 10.594, 7.371], [3.336, 2.719, 1.073], [7.679, 4.45, 4.718], [1.683, 5.941, 1.388], [1.296, 2.469, 7.448], [8.722, 6.645, 2.986], [4.282, 3.218, 6.55], [9.652, 5.886, 6.688], [8.798, 7.182, 0.357], [7.747, 9.22, 10.333], [9.523, 10.87, 0.992], [0.833, 6.724, 9.855], [5.579, 6.052, 9.678], [0.121, 6.481, 4.328], [10.092, 1.352, 3.012], [8.184, 5.957, 8.665], [9.318, 4.056, 2.698], [3.107, 0.308, 10.018], [4.225, 5.684, 7.516], [8.928, 2.601, 7.013], [1.268, 3.022, 10.295], [3.033, 6.899, 5.117], [0.661, 8.854, 4.454], [6.302, 1.223, 9.324], [10.532, 3.879, 5.19], [5.258, 9.634, 10.026], [6.85, 6.309, 6.327], [7.867, 2.213, 1.805], [5.062, 4.934, 4.987], [10.495, 8.135, 1.959], [10.017, 0.68, 5.828], [1.514, 9.675, 8.512], [0.895, 1.898, 4.676], [1.492, 10.607, 5.759], [9.565, 9.959, 3.683], [5.626, 2.815, 3.525], [6.109, 7.563, 0.666], [3.578, 1.459, 4.652], [2.083, 8.735, 0.954], [1.92, 4.681, 6.121], [1.062, 7.3, 6.958], [3.367, 7.98, 9.3], [5.259, 10.465, 7.791], [3.403, 9.539, 4.405], [6.603, 3.802, 7.858], [7.773, 1.052, 4.257], [1.575, 10.776, 2.846], [9.65, 8.415, 7.861], [6.793, 0.356, 0.906], [3.463, 7.661, 2.734], [5.776, 3.3, 0.284], [3.89, 2.859, 9.012], [10.671, 8.881, 10.436], [6.955, 4.929, 2.235], [3.343, 9.179, 6.887], [7.474, 5.265, 0.001], [6.943, 8.114, 8.271], [2.137, 4.99, 8.776], [7.714, 9.381, 2.054], [5.927, 7.095, 3.821], [3.042, 4.348, 3.598], [10.221, 5.002, 0.414], [1.135, 3.474, 2.145], [10.296, 4.258, 8.608], [8.318, 2.856, 9.882], [4.586, 10.081, 1.773], [6.265, 1.617, 6.402], [3.683, 5.134, 10.876], [3.427, 0.84, 7.429]], "Ti": [[0.884, 7.43, 0.767], [6.743, 9.898, 8.713], [2.764, 4.394, 1.684], [7.011, 2.041, 0.034], [8.757, 5.492, 1.388], [7.489, 6.284, 4.375], [0.308, 5.619, 5.82], [8.447, 7.146, 7.1], [2.835, 2.123, 10.383], [6.068, 9.447, 0.809], [9.28, 9.085, 0.7], [3.215, 0.066, 5.721], [8.426, 3.915, 8.481], [7.308, 3.458, 3.218], [2.622, 3.76, 7.438], [0.275, 10.883, 4.182], [10.894, 2.321, 6.249], [4.193, 3.178, 4.523], [5.638, 5.083, 0.554], [3.582, 9.92, 8.828], [9.927, 8.024, 3.807], [5.69, 4.94, 6.726], [0.456, 4.65, 9.927]]}}, "structure_relaxed_by_dft": {"cubic_cell_side_angstrom": 10.869, "positions_angstrom": {"Nb": [[10.743, 3.063, 3.259], [0.484, 8.17, 8.645], [5.182, 1.8, 7.851], [2.964, 9.491, 2.432], [8.082, 1.18, 6.046], [7.155, 7.125, 9.932], [8.323, 0.306, 2.35], [2.116, 8.365, 5.699], [3.459, 6.139, 9.248], [4.218, 6.27, 3.696]], "O": [[8.506, 7.659, 5.167], [4.551, 5.236, 2.104], [7.807, 10.611, 7.201], [3.382, 2.619, 1.181], [7.711, 4.338, 4.63], [1.803, 5.953, 1.618], [1.029, 2.098, 7.642], [8.679, 6.601, 2.987], [4.225, 3.339, 6.607], [9.676, 5.846, 6.664], [8.601, 7.202, 0.362], [7.693, 9.22, 10.23], [9.504, 10.797, 0.924], [1.282, 6.613, 9.826], [5.471, 6.03, 9.667], [0.131, 6.5, 4.336], [10.085, 1.324, 2.945], [8.113, 5.953, 8.605], [9.316, 4.041, 2.491], [3.053, 0.243, 10.002], [4.192, 5.952, 7.51], [8.86, 2.71, 6.977], [1.301, 2.976, 10.32], [2.914, 6.813, 5.056], [0.596, 8.868, 4.536], [6.408, 1.187, 9.244], [10.353, 3.932, 4.995], [5.266, 9.619, 9.899], [6.886, 6.163, 6.303], [7.91, 2.2, 1.719], [5.114, 4.935, 5.005], [10.412, 8.083, 1.96], [9.966, 0.822, 5.736], [1.451, 9.64, 8.44], [0.926, 1.955, 4.63], [1.519, 10.633, 5.748], [9.479, 9.933, 3.676], [5.589, 2.855, 3.436], [6.016, 7.569, 0.65], [3.644, 1.452, 4.623], [2.007, 8.653, 1.019], [1.573, 4.101, 6.237], [1.174, 7.187, 6.975], [3.376, 8.002, 9.302], [5.177, 10.589, 7.718], [3.345, 9.459, 4.4], [6.462, 3.759, 7.937], [7.751, 1.196, 4.15], [1.556, 10.731, 2.866], [9.688, 8.317, 7.817], [6.766, 0.366, 0.914], [3.564, 7.675, 2.703], [5.767, 3.268, 0.271], [3.885, 2.792, 9.102], [10.631, 8.566, 10.386], [6.937, 4.95, 2.234], [3.342, 9.198, 6.882], [7.443, 5.245, 10.834], [6.928, 8.129, 8.156], [2.151, 4.747, 8.642], [7.689, 9.313, 1.997], [5.895, 7.086, 3.856], [3.051, 4.317, 3.67], [10.379, 5.377, 0.424], [1.151, 3.488, 2.084], [10.252, 4.306, 8.664], [8.337, 2.887, 9.849], [4.541, 10.087, 1.7], [6.223, 1.753, 6.279], [3.604, 5.052, 10.842], [3.373, 1.156, 7.314]], "Ti": [[0.872, 7.238, 0.835], [6.718, 9.95, 8.612], [2.811, 4.326, 1.728], [7.028, 2.041, 0.012], [8.728, 5.533, 1.371], [7.406, 6.155, 4.347], [0.318, 5.544, 5.79], [8.41, 7.14, 7.034], [2.848, 2.034, 10.46], [6.044, 9.432, 0.791], [9.237, 8.998, 0.654], [3.243, 0.105, 5.732], [8.378, 3.954, 8.451], [7.294, 3.395, 3.138], [2.479, 3.217, 7.551], [0.268, 0.015, 4.185], [0.022, 2.47, 6.202], [4.233, 3.183, 4.553], [5.609, 5.055, 0.547], [3.583, 9.831, 8.819], [9.859, 7.987, 3.803], [5.542, 4.976, 6.815], [0.556, 4.628, 9.901]]}}, "run_times": ["melt and quench on the learned potential PET-MAD-S 1.6, 6 runs (101 to 104 atoms): 8,950 to 13,289 s each on 4 vCPUs (AMD EPYC).", "r²SCAN+rVV10 relaxation in VASP, 6 runs (101 to 104 atoms): 556 to 5,742 s each on 16 vCPUs (AMD EPYC, Intel Xeon).", "r²SCAN response to a field in VASP, 4 runs (101 to 104 atoms): 2,069 to 2,973 s each on 16 vCPUs (AMD EPYC, Intel Xeon).", "r²SCAN+rVV10 force constants in VASP, 4 runs (101 to 104 atoms): 619 to 1,450 s each on 16 vCPUs (AMD EPYC, Intel Xeon).", "r²SCAN+rVV10 elastic constants in VASP, 6 runs (101 to 104 atoms): 1,259 to 3,714 s each on 16 vCPUs (AMD EPYC, Intel Xeon).", "HSE06 levels in VASP, 4 runs (101 to 104 atoms): 225 to 266 s each on 16 vCPUs (AMD EPYC, Intel Xeon).", "r²SCAN optical spectrum in VASP, 4 runs (101 to 104 atoms): 647 to 1,047 s each on 16 vCPUs (AMD EPYC, Intel Xeon)."]}